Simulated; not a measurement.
{"formula": "CrSb2", "space_group": "Pnnm", "property": "sound speeds, the Debye temperature, and rough estimates of the thermal conductivity", "method": {"name": "Christoffel's equation for sound, starting from the crystal as relaxed in r²SCAN", "program": "dft", "run_in": "r²SCAN", "by_quantity": ["Debye temperature, longitudinal speed of sound, transverse speed of sound: r²SCAN, from the elastic constants"], "in_general": "The elastic constants, from strained cells in the ground state's own method, give the speeds and the Debye temperature. Cahill's model gives the conductivity of a glass, and Slack's formula a rough one for the crystal, with no scattering calculated and the anharmonicity guessed from Poisson's ratio. In our test on 51 measured crystals, with r²SCAN's elastic constants, Slack's was typically off by a factor of 2.6, either way. The ground state's own program gives the stresses. Our own scripts fit the elastic constants to them, and apply the published formulas."}, "values": {"longitudinal_sound_speed_of_a_polycrystal_in_km/s": 4.28, "shear_sound_speed_of_a_polycrystal_in_km/s": 2.56, "Debye_mean_of_the_sound_speeds_in_km/s": 2.82, "highest_sound_speed_in_any_direction_in_km/s": 4.63, "lowest_sound_speed_in_any_direction_in_km/s": 2.07, "acoustic_impedance_of_a_polycrystal_in_MRayl": 29.9, "Debye_temperature_from_the_elastic_constants_in_K": 293, "least_lattice_thermal_conductivity_at_300_K_by_Cahill's_model_in_W/(m_K)": 0.6, "lattice_thermal_conductivity_at_300_K_by_Slack's_formula_in_W/(m_K)": null}, "structure": {"cell": {"a": 6.085, "b": 6.952, "c": 3.323}, "sites": [["Cr", "2a", 0, 0, 0], ["Sb", "4g", 0.1767, 0.3648, 0]], "relaxed_in": "r²SCAN", "starting_structure": "a measured one from the Crystallography Open Database"}, "notes_on_the_results": {"notes": ["Sound, from the elastic constants by the DFT code's r²SCAN: in a polycrystal 4.28 km/s lengthwise and 2.56 in shear, from a bulk modulus of 67.0 GPa, a shear modulus of 45.9 GPa and a density of 6.98 g/cm³. Its acoustic impedance is 29.9 MRayl.", "The three waves' speeds in km/s are 4.26, 3.00 and 2.75 along a; 4.55, 3.00 and 2.07 along b; 4.07, 2.75 and 2.07 along c. Over all directions they range from 2.07 to 4.63.", "Debye temperature: 293 K, from a mean speed of 2.82 km/s, which is over the single crystal's directions and weights the slowest waves most.", "Cahill's model gives 0.60 W/(m K) at 300 K for the conductivity that its lattice would have as a glass, which is roughly the least that it could have.", "In r²SCAN it is a metal, whose electrons carry and scatter heat, so Slack's estimate is left out."]}, "run_times": {"this_calculation": ["r²SCAN relaxation in a fixed cell for the elastic constants, 9 runs (12 atoms, 504 k-points, spin-polarised): from 90 s (4 steps) to 7.5 min (5 steps) on 16 vCPUs, summing to 29 min."]}}